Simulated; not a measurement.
{"material": "WB₂ on O-terminated diamond(111)", "family": "contacts to diamond", "design": {"semiconductor": "diamond", "face": "(111)", "contact": "WB2", "termination": "O"}, "name": "WB₂ on O-terminated diamond(111)", "semiconductor": "diamond", "semiconductor_face": "(111)", "contact": "WB2", "contact_structure": "relaxed from COD 1510852", "contact_space_group": "P6_3/mmc", "spin": "none, so any magnetic order is left out", "terminating_element": "O", "segregated_element": null, "method": "Periodic cells of alternating semiconductor and contact, each with two interfaces and its own orientation of the contact, which takes the strain. The learned potential PET-MAD chose each cell's endings and arrangement. Our DFT code then relaxed all but the semiconductor's middle in r²SCAN (PAW, 480 eV). A barrier joins r²SCAN's Fermi level to the bulk's HSE06 band edges through the electrostatic potential in that middle, with spin–orbit coupling in the valence edge. It and the interface energy are means of the cell's two interfaces. The interface energy is against the bulk semiconductor and the strained contact, whose strain energy is the learned potential's, at the chemical potentials given, which are in the middle of any range that is left free, and against the pure element for any added atoms. That with no reservoir has each cell at the potentials that favour it least, of those that the two crystals allow. A relaxation has settled once its forces are under 0.12 eV/Å and the next step promises under 0.03 eV, or once they are under 0.35 eV/Å and two steps have gained under 0.03 eV.", "check_against_measurements": {"summary": "This method failed its comparison with measurements on such contacts. Against published hole barriers of 38 contacts on bare or terminated diamond, it was 0.62 eV off (root mean square), and 0.31 eV too high on average. The difference between two contacts or terminations was 0.66 eV off, which ties with the 0.67 eV of predicting none. Compounds and interface energies are unchecked. That comparison came before terminated faces were made to keep their order, and a rerun of most of those cases was no better. The calculated gap is 5.30 eV, against a measured 5.47 (as quoted by Baumann and Nemanich, Journal of Applied Physics 83, 2072, 1998). So these values are this method's, and aren't known to be a real contact's.", "properties": {}}, "notes": ["with one cell, the barrier is that of the arrangement found, and another search could give a different one", "the interface energy includes the added atoms' binding, against their own gas or crystal, so it can be negative", "every interface is clean and at 0 K; the search lets the outer 3 to 4 Å of each crystal mix, which for a reactive metal can take up most or all of the contact, as that may be only 11 Å thick", "the search is short and can miss the lowest arrangement, and the barriers have no image lowering or band bending", "the k-mesh is shifted to leave out the zone's centre, so states at a band's very edge aren't sampled; a negative barrier means that the Fermi level lies in the band, and its size is rough", "VASP supplied the band edges' small steps from the k-mesh to the true extrema, and the spin–orbit shift", "each face has one terminating atom for each of its outer atoms, and the search favoured arrangements that keep that layer on it under the contact"], "electron_barrier_eV": 3.96, "hole_barrier_eV": 1.34, "hse06_band_gap_eV": 5.3, "interface_energy_J_per_m2": -2.06, "interface_energy_with_no_reservoir_J_per_m2": -1.69, "values_are": "means over the cells", "cells_without_a_result": 0, "barrier_standard_error_eV": 0.52, "barrier_standard_error_is": "from the 0.52 eV by which such a contact's cells usually scatter", "chemical_potentials_against_the_elements_eV": {"C": 0.0, "W": -0.5, "B": -0.25}, "cells": [{"contact_face": "(0001)", "contact_strains_percent": [-3.4, -3.4], "area_angstrom2": 22.0, "formula": "C72B24O8W14", "electron_barrier_eV": 3.96, "hole_barrier_eV": 1.34, "interface_energy_J_per_m2": -2.06, "rough_electron_barriers_at_the_semiconductors_upper_and_lower_faces_from_the_field_in_its_middle_eV": [4.14, 3.78], "k_mesh": [6, 6, 1], "largest_force_eV_per_angstrom": 0.314, "relaxation_settled": true, "thickest_mixed_layer_angstrom": 0.0, "contact_atoms": 38, "contact_atoms_over_3.6_angstrom_from_the_semiconductors": 33, "structure_from_the_learned_potential": {"lattice_angstrom": [[5.035, 0.0, 0.0], [-2.518, 4.361, 0.0], [1.473, -0.847, 37.397]], "species": ["B", "B", "B", "B", "B", "B", "W", "W", "W", "O", "O", "O", "O", "C", "C", "C", "C", "C", "C", "C", "C", "C", "C", "C", "C", "C", "C", "C", "C", "C", "C", "C", "C", "C", "C", "C", "C", "C", "C", "C", "C", "C", "C", "C", "C", "C", "C", "C", "C", "C", "C", "C", "C", "C", "C", "C", "C", "C", "C", "C", "C", "C", "C", "C", "C", "C", "C", "C", "C", "C", "C", "C", "C", "C", "C", "C", "C", "C", "C", "C", "C", "C", "C", "C", "C", "O", "O", "O", "O", "W", "W", "B", "B", "B", "B", "B", "B", "W", "W", "W", "B", "B", "B", "B", "B", "B", "W", "W", "W", "B", "B", "B", "B", "B", "B", "W", "W", "W"], "cartesian_positions_angstrom": [[2.546, 2.895, -15.036], [0.03, 1.44, -14.958], [0.03, 4.346, -14.943], [3.381, 1.433, -14.337], [0.871, 2.896, -14.332], [-1.644, 4.348, -14.328], [2.548, 2.885, -12.9], [0.011, 1.442, -12.685], [0.052, 4.328, -12.625], [1.245, 0.708, -11.169], [0.013, 2.865, -11.145], [3.792, 0.76, -11.126], [2.595, 2.843, -11.024], [0.728, 1.03, -9.929], [0.581, 2.574, -9.92], [4.35, 0.394, -9.915], [1.982, 3.217, -9.902], [1.248, 0.733, -8.5], [2.487, 2.928, -8.481], [3.808, 0.708, -8.462], [0.038, 2.879, -8.461], [-1.255, 3.63, -8.041], [2.518, 1.455, -8.036], [0.008, 1.444, -7.881], [1.255, 3.635, -7.869], [2.52, 1.449, -6.438], [-1.252, 3.637, -6.436], [0.001, 1.456, -6.383], [1.258, 3.634, -6.378], [2.515, 0.002, -5.898], [-1.262, 2.184, -5.911], [1.265, 2.174, -5.89], [-2.51, 4.362, -5.896], [2.518, 0.001, -4.36], [3.772, 2.183, -4.361], [1.266, 2.178, -4.355], [2.53, 4.355, -4.355], [1.266, 0.729, -3.844], [0.005, 2.905, -3.852], [3.78, 0.725, -3.85], [2.52, 2.904, -3.842], [1.259, 0.727, -2.313], [0.0, 2.907, -2.313], [3.777, 0.727, -2.313], [2.518, 2.907, -2.313], [2.518, 1.454, -1.799], [1.259, 3.634, -1.799], [0.0, 1.454, -1.799], [-1.259, 3.634, -1.799], [2.518, 1.454, -0.257], [1.259, 3.634, -0.257], [0.0, 1.454, -0.257], [-1.259, 3.634, -0.257], [-1.259, 2.18, 0.257], [-2.518, 4.361, 0.257], [1.259, 2.18, 0.257], [0.0, 4.361, 0.257], [-1.259, 2.18, 1.799], [-2.518, 4.361, 1.799], [1.259, 2.18, 1.799], [0.0, 4.361, 1.799], [0.0, 2.907, 2.313], [1.259, 0.727, 2.313], [2.518, 2.907, 2.313], [3.777, 0.727, 2.313], [-0.003, 2.913, 3.845], [1.262, 0.723, 3.854], [2.522, 2.903, 3.847], [3.778, 0.73, 3.837], [0.007, 1.452, 4.341], [1.27, 3.631, 4.344], [2.512, 1.453, 4.376], [-1.268, 3.634, 4.375], [0.001, 1.455, 5.848], [1.271, 3.635, 5.852], [2.518, 1.454, 5.975], [-1.258, 3.649, 5.976], [-1.235, 2.174, 6.39], [0.041, 4.344, 6.4], [1.218, 2.201, 6.45], [4.996, 0.033, 6.464], [-0.838, 1.944, 7.792], [0.443, 4.109, 7.832], [0.572, 2.566, 7.949], [4.356, 0.412, 7.953], [2.105, 0.246, 8.721], [3.381, 2.421, 8.759], [0.878, 2.374, 9.324], [4.688, 0.253, 9.321], [1.429, 0.643, 10.426], [-0.922, 2.0, 10.488], [-1.868, 3.507, 11.984], [3.193, 0.578, 11.996], [2.336, 2.061, 12.019], [-0.156, 3.505, 12.031], [0.68, 2.061, 12.104], [-0.176, 0.578, 12.126], [1.514, 0.59, 13.713], [-1.019, 2.053, 13.72], [1.507, 3.501, 13.692], [-0.175, 3.498, 15.289], [-0.173, 0.596, 15.288], [2.343, 2.045, 15.288], [1.506, 0.591, 15.94], [-1.013, 2.045, 15.944], [1.506, 3.499, 15.934], [-0.173, 3.5, 17.515], [-0.174, 0.592, 17.513], [2.343, 2.047, 17.515], [1.505, 0.594, 19.174], [-1.013, 2.047, 19.181], [1.505, 3.501, 19.173], [3.184, 0.594, 19.179], [0.665, 2.047, 19.179], [-1.851, 3.5, 19.179], [-0.169, 3.51, 20.833], [-0.172, 0.584, 20.832], [2.331, 2.049, 20.832]]}, "structure_relaxed_in_r2scan": {"lattice_angstrom": [[5.035, 0.0, 0.0], [-2.518, 4.361, 0.0], [1.49, -0.851, 37.432]], "species": ["B", "B", "B", "B", "B", "B", "W", "W", "W", "O", "O", "O", "O", "C", "C", "C", "C", "C", "C", "C", "C", "C", "C", "C", "C", "C", "C", "C", "C", "C", "C", "C", "C", "C", "C", "C", "C", "C", "C", "C", "C", "C", "C", "C", "C", "C", "C", "C", "C", "C", "C", "C", "C", "C", "C", "C", "C", "C", "C", "C", "C", "C", "C", "C", "C", "C", "C", "C", "C", "C", "C", "C", "C", "C", "C", "C", "C", "C", "C", "C", "C", "C", "C", "C", "C", "O", "O", "O", "O", "W", "W", "B", "B", "B", "B", "B", "B", "W", "W", "W", "B", "B", "B", "B", "B", "B", "W", "W", "W", "B", "B", "B", "B", "B", "B", "W", "W", "W"], "cartesian_positions_angstrom": [[2.544, 2.896, -15.014], [0.027, 1.435, -14.942], [0.031, 4.342, -14.926], [3.372, 1.455, -14.364], [0.888, 2.895, -14.35], [-1.65, 4.342, -14.336], [2.551, 2.874, -12.885], [-0.023, 1.455, -12.707], [0.086, 4.326, -12.668], [1.234, 0.712, -11.202], [0.032, 2.889, -11.164], [3.776, 0.757, -11.136], [2.672, 2.831, -10.972], [0.72, 1.032, -9.958], [0.588, 2.582, -9.943], [4.341, 0.394, -9.936], [1.991, 3.219, -9.906], [1.241, 0.739, -8.528], [2.481, 2.925, -8.488], [3.804, 0.712, -8.477], [0.026, 2.89, -8.484], [-1.264, 3.639, -8.061], [2.513, 1.454, -8.052], [-0.002, 1.456, -7.906], [1.248, 3.638, -7.888], [2.518, 1.449, -6.452], [-1.259, 3.631, -6.46], [-0.001, 1.451, -6.404], [1.253, 3.636, -6.397], [2.51, -0.002, -5.914], [-1.264, 2.182, -5.922], [1.261, 2.179, -5.906], [-2.515, 4.356, -5.908], [2.511, 0.006, -4.367], [3.77, 2.181, -4.375], [1.265, 2.176, -4.368], [2.523, 4.358, -4.372], [1.254, 0.727, -3.848], [-0.002, 2.906, -3.862], [3.779, 0.727, -3.859], [2.518, 2.908, -3.851], [1.259, 0.727, -2.313], [0.0, 2.907, -2.313], [3.777, 0.727, -2.313], [2.518, 2.907, -2.313], [2.518, 1.454, -1.799], [1.259, 3.634, -1.799], [0.0, 1.454, -1.799], [-1.259, 3.634, -1.799], [2.518, 1.454, -0.257], [1.259, 3.634, -0.257], [0.0, 1.454, -0.257], [-1.259, 3.634, -0.257], [-1.259, 2.18, 0.257], [-2.518, 4.361, 0.257], [1.259, 2.18, 0.257], [0.0, 4.361, 0.257], [-1.259, 2.18, 1.799], [-2.518, 4.361, 1.799], [1.259, 2.18, 1.799], [0.0, 4.361, 1.799], [0.0, 2.907, 2.313], [1.259, 0.727, 2.313], [2.518, 2.907, 2.313], [3.777, 0.727, 2.313], [-0.003, 2.911, 3.855], [1.26, 0.728, 3.854], [2.522, 2.912, 3.86], [3.774, 0.727, 3.855], [0.007, 1.451, 4.348], [1.266, 3.631, 4.352], [2.508, 1.461, 4.387], [-1.264, 3.647, 4.396], [0.004, 1.452, 5.85], [1.264, 3.625, 5.857], [2.505, 1.454, 5.978], [-1.272, 3.635, 5.986], [-1.244, 2.164, 6.398], [0.028, 4.339, 6.402], [1.215, 2.2, 6.466], [4.99, 0.028, 6.461], [-0.84, 1.934, 7.808], [0.436, 4.103, 7.84], [0.558, 2.566, 7.962], [4.345, 0.406, 7.967], [2.081, 0.241, 8.723], [3.37, 2.404, 8.781], [0.868, 2.349, 9.333], [4.685, 0.237, 9.338], [1.438, 0.626, 10.444], [-0.932, 1.996, 10.511], [-1.863, 3.492, 11.977], [3.2, 0.562, 11.987], [2.344, 2.046, 12.013], [-0.15, 3.492, 12.022], [0.69, 2.054, 12.093], [-0.171, 0.563, 12.111], [1.526, 0.574, 13.719], [-1.013, 2.039, 13.718], [1.52, 3.49, 13.663], [-0.166, 3.488, 15.3], [-0.159, 0.589, 15.302], [2.358, 2.031, 15.3], [1.52, 0.584, 15.914], [-1.002, 2.039, 15.914], [1.518, 3.492, 15.912], [-0.17, 3.488, 17.515], [-0.165, 0.587, 17.514], [2.362, 2.034, 17.513], [1.519, 0.585, 19.169], [-1.0, 2.04, 19.191], [1.517, 3.492, 19.189], [3.197, 0.584, 19.181], [0.681, 2.041, 19.185], [-1.84, 3.494, 19.187], [-0.146, 3.507, 20.865], [-0.156, 0.568, 20.854], [2.343, 2.047, 20.86]]}}], "notes_on_the_results": {"notes": ["the search could add or remove atoms at the chemical potentials given, as if from a reservoir, and the interface energy includes what that gained; had the two crystals been their only source, with pure elements left over, the same cells would give −1.69 J/m², or less if those elements reacted in turn"]}, "run_times": ["structure search with the learned potential PET-MAD (118 atoms): 1,095 s on 16 vCPUs (AMD EPYC).", "r²SCAN relaxation in our DFT code (118 atoms): 330 s on 16 vCPUs (AMD EPYC).", "r²SCAN single point in our DFT code (118 atoms): 294 s on 16 vCPUs (Intel Xeon)."]}